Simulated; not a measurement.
{"material": "amorphous SiO₂/largely crystalline HfO₂ with an oxide layer of 75% Ti and 25% Sr", "family": "dipole layers between amorphous silica and largely crystalline hafnia", "design": {"dopant": "Ti", "codopant": "Sr", "share": 25}, "added_cations_1e14_per_cm2": {"Sr": 1.81, "Ti": 5.44}, "method": "Learned potentials made this structure. NEP89 quenched the two films, and PET-MAD relaxed them, and then, with every mass set to 25 u, melted the middle of the stack at 5000 K, held it at 3200 K for 4.5 ps, cooled it to 1400 K in 9 ps and then to 100 K, and relaxed it. r²SCAN at 500 eV (PAW, Γ point, dipole correction) then relaxed it for up to 12 steps, towards 0.12 eV/Å. Atoms tagged 0 stayed where the potentials put them, and those tagged 2 moved as one body. The undoped stacks' and crystalline oxides' values were calculated beforehand in the DFT code, with the same PAW files. A threshold shift is the vacuum step of a blank, which is the same stack with a layer of HfO₂, less this stack's.", "check_against_measurements": "This method missed its check: for six elements, differences between mean shifts were 0.32 V off, where 0.25 was allowed and predicting no change gives 0.44. That supports a large change's direction, and not its size. The other quantities are unchecked. Measured with Sr alone, in other stacks: the most negative of five caps of unknown dose (Kirsch et al., Applied Physics Letters, 2008), whose shifts were 0.25 to 0.6 V in size (Sivasubramani et al., VLSI Symposium 2007). Measured with Ti alone, in other stacks: about +0.25 V for 1 nm of its oxide (Maeng et al., Applied Physics Letters 96, 082905, 2010).", "limits": "There is no silicon channel, gate metal or fixed charge, and the layer was put at the interface by hand. The potentials have no explicit long-range electrostatics. PET-MAD's energies favour large dipoles more than r²SCAN's do, so it probably exaggerates differences between layers. The slab's free faces can set its gap. The melt's height is fixed by an assumed volume for each oxide, which the added thickness mostly repeats.", "note": "This is one small glass. Its step scatters from glass to glass by 0.6 to 1.2 V, depending on the layer, so only the mean of many is a prediction. A state's shares are as the DFT code divides it among the atoms, and another division would give other shares.", "zero_of_the_shifts": "The blank only adds HfO₂ to HfO₂, which should shift nothing, yet its vacuum step lies 0.26 ± 0.05 V from that of the stack with no layer, for an unknown cause. So the zero of these shifts is unsure by about that much, and those from the blank were mostly more negative than the measured ones.", "threshold_shift_of_all_cells_V": {"mean": -0.443, "standard_error": 0.079, "cells": 128, "mean_from_the_stack_with_no_layer": -0.178}, "r2SCAN": {"vacuum_step_hafnia_less_silica_eV": -1.362, "slab_gap_eV": 3.39, "highest_filled_state_shares": {"O": 0.94, "Si": 0.01, "Hf": 0.02, "Ti": 0.03, "Sr": 0.01}, "lowest_empty_state_shares": {"O": 0.19, "Si": 0.0, "Hf": 0.02, "Ti": 0.78, "Sr": 0.0}, "threshold_shift_V": -0.315, "largest_force_left_eV_per_angstrom": 0.082, "dopants": {"Sr": {"effective_coordination_number": 5.25, "oxygen_bond_angstrom": 2.55, "share_of_its_oxygens_on_Si": 0.36, "share_of_its_oxygens_on_Hf": 0.55}, "Ti": {"effective_coordination_number": 4.23, "oxygen_bond_angstrom": 1.857, "share_of_its_oxygens_on_Si": 0.52, "share_of_its_oxygens_on_Hf": 0.29}}, "Si_O_Si_bridges": 41, "oxygens_on_one_Si": 14, "O_O_bonds": 0}, "structure_from_the_learned_potentials": {"cell_angstrom": [10.5, 10.5, 29.0], "elements": "O O O O Si O O Si Si Si O O Si O O O O Si Si O O O O O Si Si O Si O O O O O Si Si Si O Si Si Si Si O O O O O O Si O O O O O O O O O O Si Si Si O O Si O O Si O O O Si O O O Hf O O Hf O O O Hf O O Hf O Hf Hf O O O O Hf Hf Hf O O O Hf Hf O O O O O O O Hf Hf Hf Hf O O Hf Hf O O O O Hf O O Hf Hf O Hf O Hf O O O Hf O O O O O O Hf O O O O O O Ti O O O O O Sr O Ti O Ti O Ti Ti O O O Sr Ti O O", "tags": "0100101111100111011011101001101010000000011100100110101000010000011011102121121212222122211211122112222222111111122211111211211212121212222212111111111111111111111111", "positions_angstrom": [[6.782, 2.084, 7.473], [0.879, 6.521, 10.25], [2.41, 1.189, 8.271], [6.141, 0.869, 5.234], [6.766, 2.493, 15.779], [6.708, 7.78, 6.502], [6.142, 7.85, 13.161], [0.336, 1.475, 11.206], [10.209, 5.493, 9.752], [6.729, 8.969, 12.127], [1.088, 9.241, 17.801], [4.824, 8.987, 5.355], [7.979, 6.825, 6.92], [5.625, 1.896, 12.281], [4.236, 5.638, 10.448], [10.345, 4.24, 10.735], [10.348, 5.186, 8.156], [2.884, 1.976, 9.611], [8.446, 7.662, 9.878], [9.706, 1.882, 7.876], [1.457, 2.178, 10.304], [9.662, 8.589, 10.409], [8.764, 6.111, 10.227], [5.014, 4.557, 7.671], [5.222, 0.868, 11.119], [10.426, 5.354, 6.54], [1.465, 5.712, 6.088], [0.632, 4.106, 12.157], [1.928, 9.128, 9.479], [2.702, 5.34, 8.366], [3.763, 2.233, 14.115], [10.083, 3.88, 5.984], [0.212, 2.527, 12.468], [9.359, 0.531, 8.71], [7.016, 2.098, 5.861], [4.957, 0.007, 5.962], [5.346, 5.989, 5.412], [6.513, 0.741, 8.33], [1.21, 9.049, 7.994], [5.143, 7.518, 6.022], [9.977, 2.309, 6.33], [7.181, 8.266, 10.704], [0.873, 0.062, 11.828], [0.172, 5.087, 13.378], [9.336, 6.486, 6.045], [7.905, 10.429, 8.349], [3.708, 0.983, 10.601], [2.366, 6.455, 7.239], [0.948, 1.643, 5.995], [5.416, 9.891, 11.775], [6.18, 1.098, 9.848], [7.331, 5.355, 7.109], [10.186, 9.977, 14.195], [8.602, 1.874, 5.521], [3.777, 3.307, 9.425], [1.222, 7.476, 7.784], [6.362, 3.542, 5.46], [3.753, 7.246, 6.885], [2.174, 0.802, 6.675], [3.588, 5.251, 11.981], [5.979, 4.816, 6.39], [10.334, 9.829, 8.269], [5.356, 10.391, 7.56], [4.13, 4.898, 8.987], [1.809, 9.721, 6.646], [2.219, 4.358, 11.874], [4.998, 2.929, 13.383], [3.577, 0.885, 5.854], [9.576, 1.03, 10.262], [4.735, 4.319, 12.622], [0.908, 9.659, 13.172], [8.545, 7.534, 8.24], [7.661, 5.551, 21.94], [2.38, 9.358, 19.957], [2.409, 6.67, 22.236], [2.436, 6.83, 20.03], [9.27, 4.053, 19.406], [9.411, 1.419, 22.238], [9.517, 9.267, 19.634], [7.659, 8.077, 21.748], [9.642, 5.455, 16.102], [4.159, 4.087, 23.336], [4.151, 2.83, 21.753], [5.909, 8.043, 23.699], [2.409, 1.422, 22.238], [6.92, 3.686, 16.898], [5.911, 6.669, 22.231], [4.158, 9.336, 23.334], [2.412, 5.236, 23.766], [9.366, 1.633, 20.151], [2.174, 0.456, 16.395], [0.656, 8.077, 21.75], [7.778, 7.925, 19.588], [2.437, 0.278, 18.488], [4.16, 3.085, 19.573], [5.912, 5.235, 23.76], [0.657, 2.828, 21.755], [2.576, 5.565, 16.031], [5.835, 0.547, 18.192], [5.91, 1.419, 22.236], [9.41, 2.792, 23.708], [2.407, 8.044, 23.706], [5.909, 10.483, 23.763], [2.41, 10.485, 23.764], [4.159, 0.304, 21.944], [7.659, 2.827, 21.752], [6.013, 4.184, 19.502], [9.664, 5.534, 18.086], [7.619, 2.936, 19.655], [0.679, 2.939, 19.59], [4.084, 8.066, 19.625], [4.272, 6.677, 18.176], [7.226, 9.566, 18.563], [0.659, 9.332, 23.335], [7.66, 9.332, 23.333], [9.41, 10.482, 23.764], [0.583, 1.37, 18.315], [4.374, 9.639, 18.38], [5.925, 7.31, 20.143], [9.294, 0.304, 18.397], [9.51, 6.793, 20.045], [7.66, 0.302, 21.946], [2.501, 5.54, 18.169], [5.877, 5.346, 17.605], [9.409, 8.04, 23.702], [0.744, 8.15, 19.584], [2.465, 4.172, 19.775], [7.661, 4.085, 23.333], [5.869, 1.594, 20.026], [9.408, 5.234, 23.762], [3.973, 1.654, 18.172], [0.66, 4.084, 23.339], [2.374, 1.66, 20.115], [5.908, 2.795, 23.704], [7.04, 9.269, 15.466], [0.66, 0.301, 21.945], [0.662, 5.549, 21.946], [2.408, 2.794, 23.71], [9.412, 6.668, 22.233], [4.151, 8.079, 21.75], [7.732, 1.569, 18.168], [4.159, 5.553, 21.945], [3.285, 6.444, 13.028], [8.025, 1.582, 15.191], [0.94, 7.661, 15.248], [10.151, 6.348, 14.67], [4.097, 4.187, 17.75], [5.76, 1.294, 16.314], [6.16, 3.233, 14.476], [6.133, 6.279, 15.861], [8.596, 7.186, 14.333], [2.589, 2.967, 16.007], [0.84, 4.147, 17.907], [2.777, 6.942, 14.809], [9.588, 10.192, 16.472], [0.924, 9.672, 15.927], [7.695, 6.371, 18.209], [6.861, 7.528, 14.81], [0.894, 8.242, 10.721], [0.754, 6.724, 18.121], [7.773, 9.913, 12.968], [3.888, 8.066, 15.399], [4.397, 10.319, 14.623], [8.375, 10.349, 14.748], [0.956, 8.162, 12.556], [2.098, 9.847, 14.208]]}, "structure_after_r2SCAN": {"cell_angstrom": [10.5, 10.5, 29.0], "elements": "O O O O Si O O Si Si Si O O Si O O O O Si Si O O O O O Si Si O Si O O O O O Si Si Si O Si Si Si Si O O O O O O Si O O O O O O O O O O Si Si Si O O Si O O Si O O O Si O O O Hf O O Hf O O O Hf O O Hf O Hf Hf O O O O Hf Hf Hf O O O Hf Hf O O O O O O O Hf Hf Hf Hf O O Hf Hf O O O O Hf O O Hf Hf O Hf O Hf O O O Hf O O O O O O Hf O O O O O O Ti O O O O O Sr O Ti O Ti O Ti Ti O O O Sr Ti O O", "tags": "0100101111100111011011101001101010000000011100100110101000010000011011102121121212222122211211122112222222111111122211111211211212121212222212111111111111111111111111", "positions_angstrom": [[6.782, 2.084, 7.473], [0.95, 6.37, 10.229], [2.41, 1.189, 8.271], [6.141, 0.869, 5.234], [7.052, 2.211, 15.626], [6.708, 7.78, 6.502], [6.211, 7.707, 13.127], [0.388, 1.372, 11.182], [10.238, 5.394, 9.754], [6.767, 8.83, 12.086], [1.31, 8.909, 17.654], [4.824, 8.987, 5.355], [7.979, 6.825, 6.92], [5.76, 1.715, 12.278], [4.317, 5.581, 10.452], [10.387, 4.118, 10.702], [10.348, 5.186, 8.156], [2.922, 1.945, 9.611], [8.504, 7.578, 9.869], [9.706, 1.882, 7.876], [1.488, 2.118, 10.295], [9.741, 8.474, 10.391], [8.802, 6.024, 10.212], [5.014, 4.557, 7.671], [5.262, 0.755, 11.106], [10.426, 5.354, 6.54], [1.465, 5.712, 6.088], [0.743, 3.956, 12.079], [1.987, 9.108, 9.438], [2.702, 5.34, 8.366], [3.926, 2.039, 14.086], [10.083, 3.88, 5.984], [0.293, 2.406, 12.458], [9.359, 0.531, 8.71], [7.016, 2.098, 5.861], [4.957, 0.007, 5.962], [5.346, 5.989, 5.412], [6.513, 0.741, 8.33], [1.21, 9.049, 7.994], [5.143, 7.518, 6.022], [9.977, 2.309, 6.33], [7.221, 8.156, 10.667], [0.969, -0.042, 11.739], [0.321, 4.961, 13.282], [9.336, 6.486, 6.045], [7.905, 10.429, 8.349], [3.749, 0.951, 10.604], [2.366, 6.455, 7.239], [0.948, 1.643, 5.995], [5.453, 9.752, 11.716], [6.197, 1.07, 9.845], [7.331, 5.355, 7.109], [10.364, 9.743, 14.063], [8.602, 1.874, 5.521], [3.776, 3.293, 9.406], [1.222, 7.476, 7.784], [6.362, 3.542, 5.46], [3.753, 7.246, 6.885], [2.174, 0.802, 6.675], [3.705, 5.086, 11.954], [5.979, 4.816, 6.39], [10.334, 9.829, 8.269], [5.356, 10.391, 7.56], [4.13, 4.898, 8.987], [1.809, 9.721, 6.646], [2.331, 4.205, 11.814], [5.15, 2.759, 13.365], [3.577, 0.885, 5.854], [9.591, 0.982, 10.272], [4.844, 4.134, 12.582], [1.082, 9.507, 13.033], [8.545, 7.534, 8.24], [8.027, 5.097, 21.749], [2.732, 8.918, 19.756], [2.776, 6.216, 22.046], [2.794, 6.402, 19.855], [9.614, 3.629, 19.251], [9.778, 0.964, 22.047], [9.86, 8.837, 19.521], [8.025, 7.623, 21.557], [9.882, 5.198, 15.97], [4.526, 3.632, 23.146], [4.517, 2.376, 21.563], [6.276, 7.588, 23.509], [2.775, 0.967, 22.047], [7.292, 3.349, 16.778], [6.278, 6.214, 22.041], [4.525, 8.881, 23.144], [2.778, 4.782, 23.576], [9.719, 1.202, 19.973], [2.502, 0.075, 16.26], [1.023, 7.622, 21.56], [8.124, 7.508, 19.419], [2.799, -0.132, 18.323], [4.512, 2.662, 19.386], [6.279, 4.78, 23.569], [1.024, 2.373, 21.565], [2.83, 5.238, 15.913], [6.205, 0.136, 17.988], [6.277, 0.965, 22.046], [9.777, 2.337, 23.517], [2.773, 7.589, 23.515], [6.276, 10.029, 23.572], [2.777, 10.031, 23.573], [4.525, -0.15, 21.754], [8.025, 2.373, 21.562], [6.35, 3.759, 19.339], [10.004, 5.145, 17.957], [7.96, 2.517, 19.466], [1.015, 2.528, 19.418], [4.445, 7.652, 19.441], [4.594, 6.29, 17.993], [7.595, 9.163, 18.427], [1.026, 8.878, 23.144], [8.027, 8.877, 23.142], [9.777, 10.027, 23.574], [0.932, 1.0, 18.131], [4.744, 9.236, 18.223], [6.276, 6.862, 19.954], [9.644, -0.118, 18.285], [9.867, 6.353, 19.855], [8.027, -0.152, 21.755], [2.844, 5.145, 18.035], [6.211, 4.977, 17.457], [9.775, 7.586, 23.512], [1.086, 7.738, 19.409], [2.801, 3.731, 19.604], [8.028, 3.631, 23.142], [6.236, 1.154, 19.834], [9.775, 4.78, 23.571], [4.333, 1.234, 17.998], [1.027, 3.629, 23.149], [2.726, 1.219, 19.933], [6.275, 2.34, 23.514], [7.255, 9.011, 15.439], [1.027, -0.154, 21.754], [1.028, 5.095, 21.756], [2.775, 2.34, 23.519], [9.778, 6.214, 22.042], [4.518, 7.625, 21.56], [8.093, 1.159, 17.98], [4.525, 5.099, 21.754], [3.422, 6.282, 12.991], [8.32, 1.353, 14.994], [1.143, 7.425, 15.145], [10.309, 6.162, 14.574], [4.423, 3.797, 17.582], [6.089, 0.982, 16.145], [6.352, 3.034, 14.421], [6.384, 5.986, 15.742], [8.764, 7.025, 14.219], [2.636, 2.618, 15.906], [1.153, 3.77, 17.744], [2.974, 6.676, 14.781], [9.827, 9.861, 16.328], [1.155, 9.363, 15.784], [8.029, 5.967, 18.054], [7.03, 7.304, 14.728], [0.984, 8.103, 10.626], [1.1, 6.34, 17.944], [7.846, 9.734, 12.915], [4.05, 7.839, 15.385], [4.567, 10.083, 14.546], [8.572, 10.086, 14.653], [1.135, 8.014, 12.429], [2.289, 9.664, 14.04]]}, "run_times": ["melt and quench of 2 cells with the learned potential PET-MAD, 64 runs (166 atoms): 2,059 to 6,243 s each on 4 vCPUs (AMD EPYC, Intel Xeon).", "r²SCAN relaxation, 128 runs (166 atoms): 95 to 902 s each on 16 vCPUs (AMD EPYC, Intel Xeon).", "HSE06 single point, 4 runs (166 atoms): 474 to 616 s each on 16 vCPUs (AMD EPYC)."]}